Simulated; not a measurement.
{"formula": "Ba8MgIn2", "space_group": "C2/m", "property": "Bader charges", "method": {"name": "r²SCAN, with Bader's analysis of the density", "program": "our DFT code", "known_error": "In our tests on over 100 crystals, our DFT code's and VASP's mean charges of an element differed by 0.01 e in the median, and by about 0.3 e at most, in perchlorates, where our DFT code's match a calculation with all the electrons."}, "notes": ["Sites are numbered by element in the order of the structure's list, and are given only where an element's atoms differ by 0.05 e or more.", "A Bader charge is not an oxidation state: in a salt it's usually smaller, and in an alloy it also counts how the atoms share the space.", "Our own script averages the atoms' charges, and gives any maximum of the density on a bond between two like atoms of a non-metal or metalloid to those atoms."], "caution": "Some of these results are doubtful; see the notes after them.", "structure": {"cell": {"a": 21.628, "b": 6.084, "c": 8.626, "beta": 109.41}, "sites": [["Ba", "4i", 0.102, 0, 0.4555], ["Ba", "4i", 0.1698, 0, 0.9588], ["Ba", "4i", 0.301, 0, 0.6986], ["Ba", "4i", 0.4687, 0, 0.2185], ["Mg", "2a", 0, 0, 0], ["In", "4i", 0.3158, 0, 0.303]], "relaxed_in": "r²SCAN", "starting_structure": "a calculated one from the Alexandria database"}, "values": {"mean_charges_e": null}, "ground_state": {"method": "r²SCAN", "program": "our DFT code", "energy_above_hull_meV_per_atom": 9, "magnetic_order": "ferrimagnetic", "kind_of_order_is_decided_in_this_method": false}, "notes_on_the_results": {"notes": ["A run for this analysis departs from the ground state's: a moment differs by 1.04 μB. So one of the two isn't converged, or they are in different states. For that reason its figures, which follow, don't count as the crystal's values.", "Bader charges, in e, as each element's mean: Ba +0.82, Mg −2.00 and In −2.28.", "Where an element's atoms differ, their charges by site are: Ba1 +0.74, Ba2 +0.90, Ba3 +0.86 and Ba4 +0.78.", "The atoms' regions have mean volumes, in Å³, of: Ba 41.1, Mg 72.9 and In 66.7.", "The remaining notes are on the crystal's structure and ground state.", "The magnetic order is undecided, since a rougher run with opposed spins, which are slight within the atomic spheres, ended near or below parallel spins and wasn't followed up. DFT often gives a metal weak moments that the real one lacks, so this one's may not be real."]}, "run_times": {"this_property": ["Our DFT code, r²SCAN single point with Bader charges, 2 runs (11 atoms, 200 k-points, spin-polarised): 3.5 to 3.8 min each on 16 vCPUs (AMD EPYC)."]}}